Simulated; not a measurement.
{"formula": "GdCrOS2", "space_group": "C2/m", "property": "refractive index and optical absorption", "method": {"name": "r²SCAN by independent particles, moved to HSE06's gap, without excitons, local fields, phonons or spin–orbit coupling", "program": "dft", "known_error": "We have no test on magnets, and in our tests on 54 other crystals with direct gaps over 1.2 eV, it missed the refractive index measured below the gap by 3% on average."}, "notes": ["In a magnet one shift for all transitions is crude, and those within an ion's own shell, which colour many such crystals, are missing. r²SCAN misplaces the f levels of Gd, so the transitions from or to them are unreliable.", "The onsets share the error of HSE06's gap. In our tests on 44 magnetic insulators of 3d metals, HSE06 missed the measured gap, mostly an edge of absorption, by 0.7 eV on average, and was usually too wide.", "The remaining notes are on the crystal's structure and ground state.", "r²SCAN can choose the wrong magnetic order, or give one to a crystal that really has none."], "caution": "Some of these results are doubtful; see the notes after them.", "values": {"refractive_index_at_long_wavelengths": 2.78, "electronic_permittivity": 7.75, "refractive_index_at_589_nm": 3.13, "refractive_index_at_589_nm_by_polarisation": {"at 26° from a": 2.9, "at 26° from c": 3.15, "along b": 3.33}, "birefringence_at_long_wavelengths": 0.277, "birefringence_at_589_nm": 0.425, "abbe_number": null, "onset_of_direct_absorption_at_1_per_μm_eV": 2.38, "onset_above_band_gap_eV": 0.96, "onset_of_direct_absorption_at_10_per_μm_eV": 2.54, "direct_absorption_at_589_nm_per_μm": 0.077, "efficiency_of_an_ideal_solar_cell_0.5_μm_thick_by_direct_absorption_percent": 8.9}, "structure": {"cell": {"a": 11.404, "b": 3.627, "c": 7.818, "beta": 90.58}, "sites": [["Gd", "4i", 0.2353, 0, 0.2955], ["Cr", "2a", 0, 0, 0], ["Cr", "2d", 0, 0.5, 0.5], ["O", "4i", 0.333, 0, 0.5619], ["S", "4i", 0.0473, 0, 0.6993], ["S", "4i", 0.3616, 0, 0.9687]], "relaxed_in": "r²SCAN", "starting_structure": "a calculated one, made by putting other elements into a structure from the Materials Project or the Crystallography Open Database and relaxing it with the learned potential PET-OMat"}, "ground_state": {"method": "r²SCAN", "program": "dft", "energy_above_hull_meV_per_atom": 1, "magnetic_order": "antiferromagnetic"}, "notes_on_the_results": {"notes": ["Every transition is moved up by 0.73 eV, which makes the least direct gap 1.95 eV, as in HSE06. The band gap in HSE06 is 1.42 eV, and without phonons nothing is absorbed between the two.", "The transition across r²SCAN's least direct gap is weak: its Kane energy 2|p|²/m is 0.03 eV, as a mean over polarisations. The first transition at that point whose mean Kane energy is 1 eV or more lies 0.60 eV higher.", "Direct absorption that is under 1 per μm, but can still matter in a thick piece, begins at the least direct gap of 1.95 eV.", "Some polarisation reaches 1 per μm at 2.28 eV, and at 2.42 eV all of them do, a spread of 0.14 eV. The first polarisation lies along a and the last along b, 90° apart.", "Up to 9 eV, the mean ε₂, smoothed by 0.1 eV, has a peak of 7.8 at 5.4 eV.", "Light of 589 nm lies above the direct gap, so the index there is the real part of a complex one, which we haven't tested and which can change fast with the wavelength. The mean index rises by 0.5042 from 656 to 486 nm, for an Abbe number of 4.2, which doesn't count, since the crystal absorbs at or near those wavelengths.", "Sunlight (AM1.5G) offers 32.0 mA/cm² above the band gap of 1.42 eV, of which a film 500 nm thick on a mirror, with no reflection at its front, absorbs 8.8 by direct transitions. With only the radiative loss of a perfect absorber with that gap, a film's efficiency would be 8.9%. With so indirect a gap a real film also absorbs with a phonon's help, as silicon does, and could be far more efficient.", "The remaining notes are on the crystal's structure and ground state.", "Without a U, the gap in r²SCAN of a compound with moments on an open d shell can be several times too narrow."]}, "run_times": {"this_property": ["HSE06 single point with band energies (20 atoms, 30 k-points, bands at 7 k-points, spin-polarised): 60 s on 16 vCPUs (Intel Xeon).", "r²SCAN single point with independent-particle optics (20 atoms, 120 k-points, 30-point k-mesh for the optics, 235 bands, k·p interpolation between the k-points, spin-polarised): 2.7 min on 16 vCPUs (Intel Xeon).", "r²SCAN single point with independent-particle optics (20 atoms, 120 k-points, 1 k-point for the optics, 95 empty bands, spin-polarised): 2.1 min on 16 vCPUs (Intel Xeon).", "Together these used 93 vCPU-minutes."]}}